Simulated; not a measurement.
{"formula": "C8H4ClN2OTl", "space_group": "P2_1/c", "property": "effective masses", "method": {"name": "r²SCAN+rVV10 without spin–orbit coupling or phonons, as the bare bands' conductivity masses, averaged over each edge's carriers at 300 K", "program": "The DFT code and BoltzTraP2 26.3.1"}, "notes": ["A carrier's mass is the harmonic mean over directions.", "The distance to the next band is the least at one k-point, among the states within 0.1 eV of the edge.", "A density-of-states mass gives the effective density of states at 300 K, and can lie under the conductivity mass where a band isn't parabolic.", "Spin–orbit coupling on its heavy atoms can change the masses markedly.", "Values are capped at 50 mₑ. A heavier mass is only rough, and the interpolation's noise can make it far too light.", "Coordinates of k are in the reciprocal axes of the conventional cell.", "The remaining notes are on the crystal's structure and ground state.", "The gap in r²SCAN+rVV10 is typically 20 to 30% too narrow, by our tests."], "caution": "Some of these results are doubtful; see the notes after them.", "values": {"electron_mass_mₑ": 8.0, "electron_masses_by_direction_mₑ": {"along a": 3.7, "along b": 10, "normal to the ab plane": "over 50"}, "electron_density_of_states_mass_mₑ": 8.3, "effective_density_of_conduction_states_at_300_K_per_cm3": 6.1e+20, "conduction_bottom_at": "zone-boundary point k = (0, 0.5, 0)", "distance_to_the_next_conduction_band_eV": 0.0, "hole_mass_mₑ": 16, "hole_masses_by_direction_mₑ": {"along b": 7.9, "along a": 16, "normal to the ab plane": "over 50"}, "hole_density_of_states_mass_mₑ": 11, "effective_density_of_valence_states_at_300_K_per_cm3": 8.6e+20, "valence_top_at": "zone-boundary point k = (0.5, 0.5, 0)", "distance_to_the_next_valence_band_eV": 0.0}, "structure": {"cell": {"a": 3.709, "b": 10.909, "c": 20.762, "beta": 95.99}, "sites": [["Tl", "4e", 0.2455, 0.1208, 0.4272], ["C", "4e", 0.0215, 0.2302, 0.5965], ["C", "4e", 0.12, 0.1446, 0.1175], ["C", "4e", 0.1393, 0.106, 0.182], ["C", "4e", 0.1824, 0.1265, 0.6293], ["C", "4e", 0.2045, 0.059, 0.0713], ["C", "4e", 0.243, 0.5121, 0.7003], ["C", "4e", 0.3032, 0.5599, 0.5886], ["C", "4e", 0.3262, 0.595, 0.6533], ["O", "4e", 0.2483, 0.5994, 0.9776], ["N", "4e", 0.1902, 0.7131, 0.9574], ["N", "4e", 0.3123, 0.0355, 0.6494], ["H", "4e", 0.1966, 0.0887, 0.0214], ["H", "4e", 0.2586, 0.5379, 0.7508], ["H", "4e", 0.3647, 0.6243, 0.5515], ["H", "4e", 0.4128, 0.6868, 0.6679], ["Cl", "4e", 0.0223, 0.2064, 0.2414]], "relaxed_in": "r²SCAN+rVV10", "starting_structure": "a measured one from the Crystallography Open Database"}, "ground_state": {"method": "r²SCAN+rVV10", "program": "dft", "energy_above_hull_meV_per_atom": 450, "magnetic_order": "none"}, "notes_on_the_results": {"notes": ["Electrons, whose edge lies at the zone-boundary point k = (0, 0.5, 0): 3.67 mₑ along a, 10.5 along b and 160 normal to the ab plane, with a harmonic mean of 8.02. Their density-of-states mass, with all bands and valleys, is 8.35 mₑ. Two bands meet at the edge, to within 5 meV.", "Holes, whose edge lies at the zone-boundary point k = (0.5, 0.5, 0): 7.93 mₑ along b, 15.6 along a and 1000 normal to the ab plane, with a harmonic mean of 15.7. Their density-of-states mass, with all bands and valleys, is 10.5 mₑ. Two bands meet at the edge, to within 5 meV.", "HSE06 puts the valence top near k = (0.3, 0.5, 0.2), so the holes' masses may differ from these.", "The remaining notes are on the crystal's structure and ground state.", "Its volume ends 5% smaller than in the measured structure from which it began. The calculation leaves out thermal and zero-point expansion."], "on_the_method": {"known_error": "We have no test on bands as narrow as its electrons' and holes', whose masses depend strongly on the functional, and whose real carriers often hop as small polarons."}}, "run_times": {"this_property": ["r²SCAN+rVV10 single point with band energies, 6 runs (68 atoms, 12 k-points): from 9 s (bands at 2 k-points) to 1.8 min (bands at 320 k-points) on 16 vCPUs (AMD EPYC), summing to 4.9 min.", "BoltzTraP2, band interpolation and Boltzmann transport (68 atoms, 12 bands, 176 irreducible k-points): 3 s on 4 vCPUs (Intel Xeon).", "Together these used 78 vCPU-minutes."]}}